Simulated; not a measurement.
{"formula": "Sc6PdCu5", "space_group": "Cmmm", "property": "optical response and colour of a metal", "method": {"name": "r²SCAN", "program": "dft", "known_error": "In our tests on 21 metals, its reflectance near 633 nm missed the measured one by 4 percentage points in the median, but by 19 to 28 in copper, TiN and AuAl₂, and in an earlier test by 38 in VN."}, "notes": ["The spectrum is that of independent particles, without local fields or spin–orbit coupling. The free electrons' damping isn't calculated, but taken as 0.1 eV. The transitions between bands are smeared by 0.1 eV, and their lifetimes, which would smooth peaks and dips, are left out.", "A reflectance is a flat surface's at normal incidence, and the colour is that of its mirror reflection in daylight. They and ε are means over polarisations. The film is free-standing and has that mean ε, and the sunlight is AM1.5G. The sphere is far smaller than the wavelength, and a value for a range is a mean over photon energy. The dip is the lowest clear local minimum from 390 to 750 nm, and its place is only rough.", "r²SCAN puts the filled d bands of Cu too high, so any transitions from them begin too low, in a true metal by some tenths of an eV.", "The lowest plasmon is taken as the first energy at which ε₁ rises through zero with an ε₂ under 2, or under 5 if that zero is sharp. The strongest peak of energy loss can lie far higher. Over 8 eV ε₁ often grazes zero, so the plasmon can be many eV wide, and another zero could have counted. Its energy hasn't been tested against measurement."], "values": {"unscreened_plasma_energy_of_free_electrons_eV": 4.57, "least_unscreened_plasma_energy_over_polarisations_eV": 4.35, "polarisation_of_plasmon_and_onset": "none, as they are those of the mean ε", "lowest_plasmon_eV": 12.82, "interband_onset_eV": null, "reflectance_percent": {"450 nm": 27, "550 nm": 39, "633 nm": 52, "650 nm": 54}, "permittivity_at_633_nm": {"ε1": -3.9, "ε2": 6.7}, "dip_in_reflectance": {"wavelength_nm": 470, "reflectance_percent": 25}, "interband_ε2": {"0.5 eV": 80, "0.75 eV": 28, "1 eV": 13, "1.25 eV": 7.1, "1.5 eV": 6.1, "2 eV": 6.3, "3 eV": 7.3, "5 eV": 8.4}, "plasmonic_quality_−ε1/ε2_at_633_nm": 0.58, "colour_CIELAB": {"L*": 69, "a*": 8, "b*": 17, "C*": 19}, "sunlight_absorbed_by_an_opaque_piece_percent": 39, "daylight_through_a_10_nm_film_percent": 55, "width_of_hyperbolic_range_eV": 0.0, "absorption_of_a_small_sphere_in_water_um2_per_um3": {"400 to 700 nm": 28, "700 to 1350 nm": 8.1}, "mean_interband_ε2_from_800_to_2500_nm": 21}, "structure": {"cell": {"a": 4.58, "b": 13.76, "c": 6.517}, "sites": [["Sc", "4k", 0, 0, 0.2523], ["Sc", "8n", 0, 0.332, 0.2517], ["Pd", "2b", 0.5, 0, 0], ["Cu", "2c", 0.5, 0, 0.5], ["Cu", "4i", 0, 0.1672, 0], ["Cu", "4j", 0, 0.1642, 0.5]], "relaxed_in": "r²SCAN", "starting_structure": "a calculated one from the Alexandria database"}, "ground_state": {"method": "r²SCAN", "program": "dft", "energy_above_hull_meV_per_atom": 0, "magnetic_order": "none"}, "notes_on_the_results": {"notes": ["The free electrons' plasma energy is 4.57 eV (4.5 along a, 4.4 along b and 4.8 along c). The mean ε₁ first rises through zero at 2.40 eV, but with an ε₂ of 5.3 that is too damped to count as a plasmon. The lowest zero that is sharp, or has little loss, is the plasmon at 12.82 eV.", "Up to 8 eV, the mean ε₂ of the transitions between bands has local peaks of 10 at 3.9 eV and 11 at 5.4 eV. It is already over 1 at 0.3 eV, the lowest energy that is looked at, so no onset is given. A clear window, in which it stays under 1 just above the plasmon, is looked for only where the plasmon lies under 5 eV.", "Between 0.5 and 5 eV, a small sphere of it in water absorbs with its most prominent peak at 2.23 eV, where its cross-section for each volume is 36 μm² per μm³ and ε is −1.4 + 5.8i for the polarisation that absorbs most. By 5 eV that cross-section has risen further, to 45. The sphere's plasmon needs ε₁ near −3.5 and a small ε₂."]}, "run_times": {"this_property": ["r²SCAN single point with independent-particle optics (12 atoms, 320 k-points, 80-point k-mesh for the optics, 187 bands, k·p interpolation between the k-points): 3.3 min on 4 vCPUs (Intel Xeon)."]}}